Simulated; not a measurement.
{"title": "The residual resistivity of WC (WC type) with vacancies on sites of W, 11.8 for each 100 of all its sites, which is 24% of its W sites", "composition, at.%": {"W": 43.3, "C": 56.7}, "the perfect crystal": "WC (WC type), P-6m2 (187)", "series": ["The residual resistivity of WC (WC type) with vacancies on sites of W", "The residual resistivity of WC (WC type) with defects, about 12 for each 100 of all the crystal's sites", "The residual resistivity of carbides with vacancies on sites of the other element, about 12 for each 100 of all the crystal's sites"], "method": "The Kubo–Greenwood formula, summed by our own script on the levels and velocities of plane-wave PAW DFT in VASP 6.6.1, in r²SCAN, PBEsol and LDA, all on structures that PBEsol relaxed at 520 eV on 2×2×2 k-points. Each method has one self-consistent run on each cell, on 8 other inequivalent k-points, at 400 eV, with a Gaussian smearing of 0.1 eV and the PBE PAW datasets C and W. The runs have no spin, and no moments were tried. A periodic cell conducts perfectly by itself, so each one's conductivity, as a mean over directions, was summed with an added scattering rate η of 0.1 to 0.5 eV (a Lorentzian's half width), and fitted to 1/(ρ + aη) + cη. The result is the cells' mean ρ, and the extrapolation is our own. The atoms are at rest, so it leaves out phonons, as well as grain boundaries, surfaces, spin–orbit coupling and localisation beyond the cell.", "structures found by": "Three supercells of different shapes each had 102 W and 102 C sites. In each, 24 random W atoms were taken out. Each cell was shaken and relaxed on the learned potential PET-MAD, and PBEsol then relaxed its atoms and its cell. The disorder is frozen in, and wasn't annealed. We didn't calculate whether the crystal would hold so much, or would hold it in this form, so a real film may instead have other defects, clusters or a second phase.", "our tests": "We compared about 680 of our results with about 3 defects for each 100 sites, in PBEsol, with the dilute limit by another method and program, which they needn't match exactly. In hosts with ample carriers, about 530 defects with no spin gave a median of 0.99 times that limit, with four fifths between 0.78 and 1.22 times, and all between 0.3 and 2.5. Another 70 weak scatterers, whose limit is under 5 µΩ·cm, gave 0.8 to 2.3 times, and 34 that were run with spin 0.2 to 1.9. In semimetals and other hosts with few carriers, 46 gave 0.1 to 3.3 times. That leaves out the cases that we call unresolved and ten whose guests lay in another place, and no larger amount was compared. The functionals share these errors, so their spread is no bound on them.", "lab check": "This method narrowly passed its lab check on crystals. r²SCAN (or PBEsol, for three with moments) was off by a factor of 1.32 on average, where our limit for passing is 1.35, against the measured residual resistivities of 21 crystals with 2 to 26% of vacancies or solutes. It gave 0.6 to 1.3 times the measured value, but 3.5 times for one nitride whose perfect crystal is unstable. It put in the right order all ten pairs that differ only in amount, and whose measured values differ by over 20%. None had interstitials or exchanged atoms, and none was of NiAl, TiN, Ru, Mo, Rh or Ir.", "doubts": ["Some of these results are doubtful; see the notes after them."], "results": {"r²SCAN": {"the residual resistivity, in µΩ·cm": 291, "the same from each cell alone, µΩ·cm": [296, 291, 287], "the same from η of 0.2 to 0.6 eV, µΩ·cm": 289, "the same for the perfect crystal, which should give zero, µΩ·cm": 1.4, "states at the Fermi level, per eV and atom": 0.29, "the perfect crystal's states there": 0.12}, "PBEsol": {"the residual resistivity, in µΩ·cm": 273, "the same from each cell alone, µΩ·cm": [274, 276, 269], "the same from η of 0.2 to 0.6 eV, µΩ·cm": 271, "the same for the perfect crystal, which should give zero, µΩ·cm": 1.1, "states at the Fermi level, per eV and atom": 0.32, "the perfect crystal's states there": 0.15}, "LDA": {"the residual resistivity, in µΩ·cm": 272, "the same from each cell alone, µΩ·cm": [273, 275, 267], "the same from η of 0.2 to 0.6 eV, µΩ·cm": 269, "the same for the perfect crystal, which should give zero, µΩ·cm": 0.9, "states at the Fermi level, per eV and atom": 0.32, "the perfect crystal's states there": 0.16}}, "the methods' range, as % of their mean": 7, "the resistivity over the number of defects for each 100 of all the sites, µΩ·cm": {"r²SCAN": 25, "PBEsol": 23, "LDA": 23}, "each element's rough share of the states at the Fermi level within the atoms' spheres, in r²SCAN, %": {"W": 77, "C": 23}, "the relaxed cells, in PBEsol": {"density, g/cm³": 12.6, "the perfect crystal's density, g/cm³": 15.8, "swelling over the perfect crystal with as many sites, % by volume (unsure by 0.5 points or more)": -2.3, "the largest principal strain of any cell against the perfect crystal, at equal volumes, % (unsure by up to 2 points)": 2.4, "rms move of the atoms from their sites, Å": 0.36, "shortest and typical distance from an atom of the first element to the nearest of the second, Å": {"W–W": [2.72, 2.79], "W–C": [1.94, 2.08], "C–C": [1.31, 2.64]}}, "the first cell": {"vectors, Å": [[8.702, -0.036, -8.139], [5.869, 9.995, 5.538], [7.362, -7.464, 8.22]], "atoms, Å": [["C", 16.06, -5.87, 1.36], ["C", 14.62, -3.34, -1.24], ["C", 4.36, -0.75, 4.18], ["C", 10.26, -5.64, 6.82], ["C", 2.94, 1.78, 1.45], ["C", 11.79, 1.61, -3.82], ["C", 8.78, -3.32, 4.19], ["C", 8.79, -3.13, 7.03], ["C", 17.42, -3.39, 1.39], ["C", 7.23, -0.64, 1.42], ["C", 7.26, -0.71, 4.36], ["C", 7.25, -0.8, 6.95], ["C", 13.11, -5.9, 4.19], ["C", 5.78, 1.75, -1.29], ["C", 5.75, 1.69, 1.53], ["C", 5.86, 1.71, 4.23], ["C", 14.7, 1.64, -1.21], ["C", 4.41, 4.21, 1.4], ["C", 4.57, 4.12, 4.24], ["C", 18.98, -0.86, 4.08], ["C", 11.61, -3.35, 1.42], ["C", 11.63, -3.32, 4.23], ["C", 11.67, -3.26, 6.94], ["C", 10.06, -0.85, -1.29], ["C", 10.05, -0.88, 1.55], ["C", 10.17, -0.84, 4.21], ["C", 10.31, -0.81, 6.89], ["C", 10.28, -0.67, 9.56], ["C", 8.92, 1.6, -4.03], ["C", 8.73, 1.65, -1.46], ["C", 8.8, 1.64, 1.48], ["C", 8.78, 1.63, 4.19], ["C", 8.83, 1.81, 6.82], ["C", 17.51, 1.79, 1.48], ["C", 6.36, 3.28, -1.15], ["C", 7.05, 4.06, 1.37], ["C", 7.34, 4.2, 4.15], ["C", 7.38, 4.24, 6.87], ["C", 13.18, -0.84, 9.63], ["C", 5.9, 6.71, 4.1], ["C", 14.59, 6.71, -1.25], ["C", 14.56, -3.33, 1.48], ["C", 14.78, -3.28, 4.26], ["C", 12.94, -0.58, -0.8], ["C", 12.68, -0.44, 0.63], ["C", 12.57, -1.4, 3.84], ["C", 13.16, -0.96, 6.71], ["C", 11.57, 1.69, -1.24], ["C", 11.63, 2.25, -0.05], ["C", 11.71, 1.55, 3.93], ["C", 11.71, 1.73, 6.79], ["C", 11.68, 1.81, 9.67], ["C", 20.43, 1.69, 4.19], ["C", 10.24, 4.29, -4.02], ["C", 10.09, 4.31, -1.46], ["C", 11.6, 2.89, 1.09], ["C", 9.73, 3.95, 3.8], ["C", 10.21, 4.15, 6.82], ["C", 10.27, 4.25, 9.6], ["C", 9.88, 5.61, -1.23], ["C", 8.77, 6.89, 1.41], ["C", 8.66, 6.75, 4.13], ["C", 8.73, 6.74, 6.9], ["C", 11.62, -3.29, -4.07], ["C", 7.19, 9.18, 4.06], ["C", 1.35, -0.78, 1.42], ["C", 15.85, -0.96, 1.72], ["C", 17.79, -1.8, 4.01], ["C", 14.66, 1.78, 1.49], ["C", 14.64, 1.82, 4.21], ["C", 14.65, 1.88, 6.95], ["C", 14.62, 1.84, 9.74], ["C", 13.17, 4.3, -1.25], ["C", 13.18, 4.28, 1.51], ["C", 13.34, 4.01, 4.22], ["C", 13.33, 4.02, 7.07], ["C", 13.02, 4.15, 9.53], ["C", 7.21, -5.78, 6.89], ["C", 11.78, 6.65, -1.3], ["C", 11.68, 6.61, 1.49], ["C", 11.68, 7.08, 4.49], ["C", 6.39, -3.04, 2.35], ["C", 6.12, -3.22, 3.76], ["C", 10.3, 9.04, 1.64], ["C", 4.33, -0.78, -1.33], ["C", 4.36, -0.76, 1.55], ["C", 17.53, 1.57, 4.18], ["C", 17.61, 1.5, 6.94], ["C", 16.08, 4.21, 1.5], ["C", 16.09, 4.17, 4.28], ["C", 16.13, 4.19, 6.98], ["C", 10.39, -5.87, 4.12], ["C", 14.58, 6.68, 1.54], ["C", 8.7, -3.33, -1.18], ["C", 8.85, -3.46, 1.5], ["C", 13.09, 9.14, -1.22], ["C", 7.25, -0.87, -4.02], ["C", 7.23, -0.82, -1.16], ["C", 19.0, 4.22, 4.2], ["C", 13.05, -5.91, 1.43], ["C", 11.59, -3.32, -1.19], ["C", 10.18, -0.81, -3.99], ["W", 21.88, 2.49, 5.59], ["W", 5.87, -4.88, 5.42], ["W", 4.32, -2.42, 2.74], ["W", 2.9, 0.02, -2.66], ["W", 2.89, 0.11, 2.74], ["W", 8.87, -5.11, 2.98], ["W", 8.87, -4.99, 8.22], ["W", 7.21, -2.51, 0.4], ["W", 7.36, -2.5, 5.46], ["W", 11.56, 9.9, 0.15], ["W", 5.81, -0.02, -2.63], ["W", 5.66, 0.02, 0.14], ["W", 5.8, 0.08, 2.89], ["W", 5.81, 0.02, 5.71], ["W", 4.39, 2.57, 0.1], ["W", 4.35, 2.55, 2.86], ["W", 11.66, -5.01, 0.09], ["W", 11.75, -4.95, 2.82], ["W", 11.71, -4.99, 5.54], ["W", 10.19, -2.51, -2.62], ["W", 10.15, -2.48, 0.13], ["W", 10.18, -2.55, 2.86], ["W", 10.19, -2.51, 5.61], ["W", 10.27, -2.35, 8.42], ["W", 8.66, 0.07, -5.41], ["W", 8.7, -0.03, -2.65], ["W", 8.72, 0.12, 0.1], ["W", 8.68, -0.01, 2.87], ["W", 8.78, 0.03, 5.69], ["W", 7.27, 2.46, -2.88], ["W", 7.34, 2.55, 2.67], ["W", 7.35, 2.55, 5.5], ["W", 13.17, -2.43, 8.21], ["W", 5.88, 4.99, 2.73], ["W", 5.94, 5.06, 5.5], ["W", 14.57, -5.0, 0.2], ["W", 13.11, -2.51, 0.17], ["W", 13.23, -2.53, 5.38], ["W", 11.65, -0.01, -2.5], ["W", 11.77, -0.21, 2.54], ["W", 11.76, -0.07, 5.57], ["W", 11.77, 0.07, 10.81], ["W", 10.18, 2.55, -2.72], ["W", 10.26, 2.48, 2.65], ["W", 10.24, 2.53, 5.42], ["W", 10.24, 2.5, 8.2], ["W", 8.84, 5.07, 5.34], ["W", 8.82, 5.07, 8.2], ["W", 7.32, 7.52, 2.61], ["W", 7.35, 7.6, 5.48], ["W", 15.99, -2.47, 0.12], ["W", 16.09, -2.65, 2.83], ["W", 14.66, 0.06, 0.38], ["W", 13.18, 2.5, -2.46], ["W", 13.22, 2.57, 2.7], ["W", 13.19, 2.46, 5.49], ["W", 13.15, 2.36, 8.26], ["W", 13.14, 2.62, 11.0], ["W", 11.78, 4.99, -2.68], ["W", 11.73, 4.94, 0.17], ["W", 11.72, 4.92, 8.09], ["W", 10.24, 7.35, 0.17], ["W", 10.25, 7.44, 3.03], ["W", 17.51, -0.05, 2.61], ["W", 17.65, -0.07, 5.56], ["W", 16.08, 2.54, 0.12], ["W", 16.08, 2.5, 2.89], ["W", 16.07, 2.43, 5.71], ["W", 14.59, 5.01, 0.14], ["W", 14.61, 5.01, 2.91], ["W", 14.62, 4.95, 5.69], ["W", 13.12, 7.48, -2.69], ["W", 13.11, 7.47, 0.14], ["W", 13.11, 7.45, 2.98], ["W", 18.96, 2.56, 2.83], ["W", 18.97, 2.46, 5.6], ["W", 17.53, 5.08, 2.87], ["W", 16.02, 7.52, 0.14]]}, "notes_on_the_results": {"doubts": ["Up to 17 of a cell's light atoms ended within 1.6 Å of another, and so are bonded to each other.", "A relaxation stopped early, with forces of up to 1.73 eV/Å and pressures of up to 1.1 GPa."]}, "run_times": ["relaxations with the learned potential PET-MAD, and not DFT, 4 runs (180 to 204 atoms): 20 to 149 s each on 4 vCPUs (Intel Xeon).", "PBEsol relaxation, in VASP, 10 runs (180 to 204 atoms): 393 to 2,878 s each on 32 vCPUs (AMD EPYC, Intel Xeon).", "r²SCAN single point with optical matrix elements, in VASP, 6 runs (180 to 204 atoms): 870 to 1,491 s each on 32 vCPUs (AMD EPYC).", "PBEsol single point with optical matrix elements, in VASP, 6 runs (180 to 204 atoms): 670 to 1,366 s each on 32 vCPUs (AMD EPYC, Intel Xeon).", "LDA single point with optical matrix elements, in VASP, 6 runs (180 to 204 atoms): 912 to 1,230 s each on 32 vCPUs (AMD EPYC, Intel Xeon)."]}